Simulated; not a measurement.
{"formula": "Rb3U2NpTe6", "space_group": "C2/m", "property": "Mössbauer parameters", "of": {"nucleus": "237Np"}, "method": {"name": "r²SCAN+rVV10", "program": "dft", "known_error": "In our tests its isomer shifts missed 6 measured ones by 6 mm/s on average, of a range of 92."}, "notes": ["The parameters are for atoms at rest. They are calculated with harder PAW data than usual. Velocities are for the γ ray of 59.54 keV. The coupling is eQVzz, for the ground level's tabulated quadrupole moment Q of +3886 mb (Stone, IAEA, INDC(NDS)-0833, 2021).", "The isomer shift is against NpAl₂, from the density at the nucleus by a straight line that is fitted to the measured shifts of 6 sites. So few sites, of which only one is in a metal, make the known error itself unsure. The one of Np(VI) was missed by 16 mm/s when it was left out of the fit. We haven't compared this nucleus's calculated couplings with measured ones.", "Spin–orbit coupling is left out, which can move the gradients at and beside U, Np and Te. In our tests it moved some heavy elements' by next to nothing, and Bi's in Bi₂Se₃ by over half.", "The gradients are those of the magnetic state, whose order, uneven filling of the orbitals or slight distortion can give a site a gradient or an asymmetry that the structure's symmetry forbids.", "The remaining notes are on the crystal's structure and ground state.", "A partly filled 5f shell has several states in r²SCAN, and a calculation can end in one that is up to 0.1 eV per atom above the lowest, with another gap and another ranking of the magnetic orders.", "The ground state's moments on uranium and neptunium are the spins alone, without the orbital moments that spin–orbit coupling brings. The real moments on uranium and neptunium, and their order, may be quite different, or they may vanish.", "The ground state's band edges weren't searched for again with spin–orbit coupling, so its gap with that may be too wide. The ground state's two gaps alone don't show whether spin–orbit coupling has inverted the bands.", "With spin–orbit coupling a gap in r²SCAN+rVV10 is usually too narrow, unless the bands are inverted, so it needn't be nearer the real one than the gap without.", "r²SCAN+rVV10 can choose the wrong magnetic order, or give one to a crystal that really has none."], "caution": "The crystal's structure or ground state is in some doubt; see the notes after the results.", "structure": {"cell": {"a": 8.009, "b": 13.866, "c": 8.834, "beta": 107.56}, "sites": [["Rb", "2a", 0, 0, 0], ["Rb", "4g", 0, 0.3331, 0], ["U", "4h", 0, 0.1666, 0.5], ["Np", "2d", 0, 0.5, 0.5], ["Te", "4i", 0.2364, 0, 0.7071], ["Te", "8j", 0.2352, 0.3338, 0.707]], "relaxed_in": "r²SCAN+rVV10", "starting_structure": "a calculated one from the Alexandria database"}, "values": {"sites": {"Np": {"isomer_shift_mm_per_s": 25, "quadrupole_coupling_mm_per_s": null}}}, "ground_state": {"method": "r²SCAN+rVV10", "program": "dft", "energy_above_hull_meV_per_atom": 0, "magnetic_order": "antiferromagnetic"}, "notes_on_the_results": {"notes": ["At Np the calculation gives a quadrupole coupling eQVzz of +10.50 mm/s, from Vzz = +5.37 at 57° to its shortest bond (to Te) and η = 0.01, with Vzz in 10²¹ V/m².", "No quadrupole coupling is given as a value, since the f shell may be partly filled, and this calculation can't be relied on for which of its orbitals are filled.", "No hyperfine field is given, since at Np it usually comes mostly from the 5f electrons' orbital moment, which needs spin–orbit coupling.", "The remaining notes are on the crystal's structure and ground state.", "In r²SCAN+rVV10, a gap as narrow as this crystal's is often half the real one, or less."]}, "run_times": {"this_property": ["r²SCAN+rVV10 single point with electric field gradients, with its SCF unconverged, 2 runs (24 atoms, 64 k-points, spin-polarised, 800 eV cutoff): 21 to 59 min each on 32 vCPUs (Intel Xeon).", "r²SCAN+rVV10 single point with electric field gradients (24 atoms, 64 k-points, spin-polarised, 800 eV cutoff): 76 min on 32 vCPUs (Intel Xeon).", "Together these used 84 vCPU-hours."]}}